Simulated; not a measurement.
{"formula": "YNi2Al3", "space_group": "P6/mmm", "property": "dilute substitutional solute", "of": {"solute": "Sn"}, "method": {"name": "r²SCAN supercell, relaxed in a fixed cell and corrected for its strain", "program": "dft", "known_error": "In pure non-magnetic metals, plain r²SCAN missed 22 measured heats of solution by 0.13 eV on average and up to 0.5, 32 changes of volume by 0.6 Å³ and up to 3.8, with transition metals' the worst, and 18 bindings with a vacancy by 0.07 eV and up to 0.2, and all three heats at saturation were 0.3 to 0.7 eV too high; no compound was checked."}, "notes": ["One atom of Sn took the place of one of Al or Y or Ni in a supercell of 54 atoms that repeats every 9.8 Å, and the atoms were relaxed in the fixed cell. Each of five unlike sites was calculated.", "An element's sites are numbered in the order in which the structure lists them."], "values": {"replaces": "Al", "site": ["Al", "3f", 0.5, 0, 0], "heat_of_solution_from_its_element_eV": -0.32, "chemical_potential_of_the_replaced_atom_for_that_heat_from_its_element_eV": -0.92, "heat_of_solution_at_saturation_eV": 0.96, "change_of_volume_Å3_per_solute_atom": 7.2}, "structure": {"cell": {"a": 8.975, "c": 4.047}, "sites": [["Y", "1a", 0, 0, 0], ["Y", "2d", "1/3", "2/3", 0.5], ["Ni", "6l", 0.1809, 0.3618, 0], ["Al", "3f", 0.5, 0, 0], ["Al", "6k", 0.2971, 0, 0.5]], "relaxed_in": "r²SCAN", "starting_structure": "a calculated one from the Materials Project"}, "ground_state": {"method": "r²SCAN", "program": "dft", "energy_above_hull_meV_per_atom": 0, "magnetic_order": "none"}, "notes_on_the_results": {"notes": ["Its heat of solution on Al1 is −0.32 eV, counted from grey Sn (space group Fd-3m), so dissolving it gives off heat. That is for the growth of the host that favours the solute most, with a chemical potential, counted from the element at 0 K, of −0.92 eV for Al, in equilibrium with solid YNiAl₂ from the Materials Project and solid YNi₃Al₂ (structure by analogy). The heat would be −0.07 eV on Al2, 0.43 eV on Y1, 1.31 eV on Ni and 2.10 eV on Y2, in the growth that favours each. So those differences needn't be site preferences. The Sn prefers the site of Al1 to that of Y1 by 1.26 eV where the host is grown poorest in Al, the site of Al1 to that of Y1 by 0.32 eV where it is poorest in Y, and the site of Al1 to that of Y1 by 0.25 eV where it is poorest in Ni. At saturation the heat on Al1 is 0.96 eV, with chemical potentials, counted from the elements at 0 K, of −0.86 eV for Sn and −0.50 eV for Al, in equilibrium with solid NiAl from the Materials Project, solid Ni₂Al₃ from the Materials Project and solid Y₅Sn₄ from the Materials Project. The higher the heat at saturation, the less dissolves. r²SCAN puts grey tin about 0.1 eV too low beside the metal, which raises a heat that is counted from it.", "With the Sn on Al1, relaxing moves the nearest atoms: 4 Ni by 0.08 Å outwards; 4 Al by 0.09 Å outwards. The Sn stays on the site, and as nearest neighbours has 4 Ni at 2.57 Å and 4 Al at 2.81 Å. By the cell's stress and the host's bulk modulus, each atom of Sn would swell the crystal by 7.2 Å³, or 46% of a mean atom's volume. For the fixed cell's strain, 0.02 eV has been taken off its energy there. This state has no moments, and no run started with one on the solute.", "On Al2 the Sn would change the volume by +7.2 Å³, and has 4 Ni at 2.55 Å and 4 Al at 2.73 to 2.81 Å. On Y1 it would change the volume by −5.2 Å³, and has 6 Ni at 2.71 Å and 12 Al at 3.37 Å. On Ni it would change the volume by +17.2 Å³, and has 6 Al at 2.67 Å, 2 Ni at 2.82 Å and 3 Y at 3.04 to 3.11 Å. On Y2 it would change the volume by −2.6 Å³, and has 6 Ni at 3.07 Å and 12 Al at 3.18 to 3.35 Å.", "No site between the atoms was calculated. Each cell was relaxed again after the Sn had been pushed 0.3 Å off its place, so that no symmetry could hold it. That gained no more than 0.02 eV. A lower form may still have been missed. Zero-point motion and the entropy of vibrations are left out."]}, "run_times": {"this_property": ["Choice of a supercell: 3 s on 16 vCPUs (AMD EPYC).", "r²SCAN single point, 13 runs: from 32 s to 2.8 min (both of those: 54 atoms, 3×3×3 k-mesh, spin-polarised) on 16 vCPUs (AMD EPYC), summing to 19 min.", "r²SCAN relaxation in a fixed cell, 15 runs (54 atoms, 3×3×3 k-mesh): from 15 s (4 steps) to 66 s (6 steps) on 16 vCPUs (AMD EPYC), summing to 9.9 min.", "Together these used 7.7 vCPU-hours.", "Its runs, timed or not, include those on the perfect crystal, but not any shared ones behind its elements' energies and its competing phases."]}}